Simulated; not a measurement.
{"formula": "LaPtCuGa2", "space_group": "P4/nmm", "property": "plasma frequency and Fermi velocity", "method": {"name": "r²SCAN", "program": "The DFT code and BoltzTraP2 26.3.1", "known_error": "In our tests on 28 metals, its plasma frequencies missed the measured ones by 13% in the median and were mostly too high, most of all in the magnets Fe and FeSn, at 1.7 and 2.6 times the measured."}, "notes": ["BoltzTraP2 interpolated the bands from 702 irreducible k-points. The sums over the Fermi surface are at 300 K, without spin–orbit coupling. The plasma frequency is Drude's, unscreened. All electrons are taken to have one mean free path λ, which isn't calculated. Correlations that make electrons heavier are left out."], "structure": {"origin_choice": 2, "cell": {"a": 4.216, "c": 10.48}, "sites": [["La", "2c", 0.25, 0.25, 0.257], ["Pt", "2a", 0.75, 0.25, 0], ["Cu", "2c", 0.25, 0.25, 0.6278], ["Ga", "2b", 0.75, 0.25, 0.5], ["Ga", "2c", 0.25, 0.25, 0.8628]], "relaxed_in": "r²SCAN", "starting_structure": "a calculated one from the Open Quantum Materials Database"}, "values": {"plasma_frequency_eV": 4.13, "rms_fermi_velocity_1e5_m_per_s": 4.74, "resistivity_times_mean_free_path_1e-16_ohm_m2": 14.5, "lowest_plasma_frequency_eV": 3.65, "highest_plasma_frequency_eV": 4.35, "resistivity_times_mean_free_path_along_best_axis_1e-16_ohm_m2": 12.7, "resistivity_times_mean_free_path_along_worst_axis_1e-16_ohm_m2": 19.8}, "ground_state": {"method": "r²SCAN", "program": "dft", "energy_above_hull_meV_per_atom": 56, "magnetic_order": "none"}, "notes_on_the_results": {"notes": ["The plasma frequency is 4.35 eV in the ab plane and 3.65 along c, with a root mean square of 4.13. On their own k-mesh, these sums have 0.54 states per eV and atom at the Fermi level.", "The resistivity times λ is 12.7 × 10⁻¹⁶ Ω m² in the ab plane and 19.8 along c, with a harmonic mean of 14.5."]}, "run_times": {"this_property": ["r²SCAN single point with band energies (10 atoms, 256 k-points, bands at 50 k-points): 32 s on 4 vCPUs (Intel Xeon).", "r²SCAN single point with band energies, 6 runs (10 atoms, 256 k-points): from 6 s (bands at 126 k-points) to 26 s (bands at 320 k-points) on 16 vCPUs (AMD EPYC), summing to 1.7 min.", "BoltzTraP2, band interpolation and Boltzmann transport, 4 runs (10 atoms, 8 bands): from 4 s (50 irreducible k-points) to 9 s (702 irreducible k-points) on 4 vCPUs (AMD EPYC), summing to 24 s.", "Together these used 30 vCPU-minutes."]}}